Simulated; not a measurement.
{"formula": "Fe4O5", "space_group": "Cmcm", "property": "electronic permittivity and Born charges", "method": {"name": "HSE06 perturbation theory, with the ions held, on the structure from r²SCAN+U (U = 2.5 eV on Fe), in its magnetic order and averaged over that order's domains", "program": "dft", "known_error": "In our tests of HSE06 on 15 magnetic insulators, beside four in which it gave no value or didn't finish, the electronic permittivity was typically 6% from the measured one, and no crystal's mean error was much over 10%, except in two compounds of Eu, whose values were 20 and 51% too high."}, "notes": ["The indices and the reflectance, at normal incidence, hold well below the gap and above the vibrations, and the polarisability is by Clausius and Mossotti's relation. A single permittivity is a mean over directions, and the single index and the reflectance follow from the mean electronic permittivity. The principal indices are listed lowest first, and the birefringence is their spread.", "Tensors have x along a and y in the plane of a and b, and a Born tensor is that of the atom at its site's listed position, with a row for each direction of the field. An element's sites are numbered in the structure's order.", "The structure's stability wasn't tested in HSE06.", "The remaining notes are on the crystal's structure and ground state.", "In our tests on oxides, the gap in r²SCAN with a U missed measured ones by 0.5 eV on average, and was about as often too wide as too narrow.", "r²SCAN+U can choose the wrong magnetic order, or give one to a crystal that really has none."], "caution": "Some of these results are doubtful; see the notes after them.", "values": {"electronic_permittivity": 7.03, "refractive_index": 2.65, "principal_refractive_indices": [2.525, 2.664, 2.757], "birefringence": 0.232, "reflectance_below_the_gap": 0.204, "electronic_polarisability_Å3_per_formula_unit": 14.4, "electronic_permittivity_tensor": [[6.38, 0, 0], [0, 7.6, 0], [0, 0, 7.1]], "born_charges_e": [{"site": "Fe1", "mean": 4.36, "tensor": [[4.05, 0, 0], [0, 4.46, 0.7], [0, -0.37, 4.58]]}, {"site": "Fe2", "mean": 3.96, "tensor": [[4.8, 0, 0], [0, 3.68, 0], [0, 0, 3.4]]}, {"site": "Fe3", "mean": 2.03, "tensor": [[2.11, 0, 0], [0, 1.87, -1.39], [0, -1.01, 2.12]]}, {"site": "O1", "mean": -2.34, "tensor": [[-2.22, 0, 0], [0, -2.96, 0], [0, 0, -1.83]]}, {"site": "O2", "mean": -2.23, "tensor": [[-2.64, 0, 0], [0, -1.57, -0.88], [0, -0.15, -2.49]]}, {"site": "O3", "mean": -2.79, "tensor": [[-2.78, 0, 0], [0, -2.89, -0.05], [0, 0.55, -2.7]]}]}, "structure": {"cell": {"a": 2.885, "b": 9.946, "c": 12.592}, "sites": [["Fe", "4a", 0, 0, 0], ["Fe", "4c", 0, 0.4944, 0.25], ["Fe", "8f", 0, 0.2625, 0.6156], ["O", "4c", 0, 0.8458, 0.25], ["O", "8f", 0, 0.0794, 0.1484], ["O", "8f", 0, 0.3654, 0.0358]], "relaxed_in": "r²SCAN+U (U = 2.5 eV on Fe)", "starting_structure": "a measured one from the Crystallography Open Database"}, "ground_state": {"method": "r²SCAN+U", "program": "dft", "energy_above_hull_meV_per_atom": 68, "magnetic_order": "antiferromagnetic", "kind_of_order_is_decided_in_this_method": false}, "notes_on_the_results": {"notes": ["Where the gap without exact exchange is narrow or closed, as it is here, HSE06's electronic permittivity can be far off.", "The remaining notes are on the crystal's structure and ground state.", "An atom of Fe has a shortest bond of 2.03 Å, against 2.20 in the starting structure.", "The lowest calculated mixture of competing phases rests on the fitted energy of Fe, with which that metal's compounds are usually off by 0.1 eV for each of its atoms, and seldom by over 0.3. Alloys and other metal-rich compounds of Fe are left out in r²SCAN+U, and one of them might lower the mixture.", "The magnetic order is undecided, since the lowest states are too close to rank with confidence.", "In its magnetic order, a distortion shifts atoms by up to 0.03 Å, which is averaged out in the structure that is given."]}, "run_times": {"this_property": ["HSE06 single point (36 atoms, 24 k-points, spin-polarised): 21 min on 16 vCPUs (AMD EPYC).", "HSE06 DFPT permittivity and Born charges with their ground state (36 atoms, 24 k-points, spin-polarised): 2.1 h on 32 vCPUs (AMD EPYC).", "Together these used 73 vCPU-hours."]}}